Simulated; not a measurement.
{"formula": "Na3VOS3", "space_group": "Pnma", "property": "dielectric response", "method": {"name": "r²SCAN perturbation theory, at 0 K", "program": "dft", "known_error": "In our tests against measurements, in r²SCAN, electronic permittivities under 5, in transition metals' compounds, were typically 10% off (4 crystals), and static ones under 20 were 4% off (85, mostly measured at room temperature)."}, "notes": ["The indices and the reflectance, at normal incidence, hold well below the gap and above the vibrations, and the polarisability is by Clausius and Mossotti's relation. A single permittivity is a mean over directions, and the single index and the reflectance follow from the mean electronic permittivity. The principal indices are listed lowest first, and the birefringence is their spread.", "Tensors have x along a and y in the plane of a and b, and a Born tensor is that of the atom at its site's listed position, with a row for each direction of the field. An element's sites are numbered in the structure's order.", "The listed frequencies are harmonic, at Γ and transverse, with each degenerate set given once. Stability away from Γ wasn't calculated.", "The remaining notes are on the crystal's structure and ground state.", "In our tests on thirteen oxides of pentavalent V, the gap in r²SCAN was from 13% narrower than the measured one to 30% wider, and more often wider."], "values": {"static_permittivity": 8.09, "electronic_permittivity": 3.83, "ionic_permittivity": 4.26, "refractive_index": 1.96, "principal_refractive_indices": [1.788, 2.031, 2.037], "birefringence": 0.249, "reflectance_below_the_gap": 0.105, "electronic_polarisability_Å3_per_formula_unit": 19.5, "static_permittivity_tensor": [[6.05, 0, 0], [0, 9.62, 0], [0, 0, 8.61]], "electronic_permittivity_tensor": [[3.2, 0, 0], [0, 4.15, 0], [0, 0, 4.13]], "born_charges_e": [{"site": "Na1", "mean": 1.32, "tensor": [[1.22, 0, -0.22], [0, 1.51, 0], [0.03, 0, 1.24]]}, {"site": "Na2", "mean": 1.11, "tensor": [[1.18, 0.2, 0.11], [0, 1.04, -0.41], [0, -0.24, 1.1]]}, {"site": "V", "mean": 2.4, "tensor": [[1.9, 0, -0.02], [0, 2.67, 0], [-0.05, 0, 2.63]]}, {"site": "O", "mean": -1.38, "tensor": [[-2.81, 0, -0.04], [0, -0.73, 0], [-0.14, 0, -0.6]]}, {"site": "S1", "mean": -1.63, "tensor": [[-0.9, 0, 0.27], [0, -1.03, 0], [0.41, 0, -2.97]]}, {"site": "S2", "mean": -1.46, "tensor": [[-0.89, -0.25, 0.17], [-0.5, -2.25, 0.7], [0.29, 0.87, -1.24]]}], "infrared_active_frequencies_cm-1": [48, 78, 78, 84, 108, 112, 120, 122, 133, 144, 160, 162, 164, 166, 168, 174, 180, 203, 206, 208, 220, 220, 225, 228, 232, 328, 330, 352, 435, 436, 474, 504, 514, 890, 893], "permittivity_that_each_adds": [0.01, 0.0, 0.03, 0.21, 0.33, 0.0, 0.58, 0.86, 0.07, 0.37, 0.51, 0.14, 0.0, 0.01, 0.0, 0.06, 0.01, 0.15, 0.05, 0.08, 0.11, 0.06, 0.0, 0.05, 0.08, 0.0, 0.0, 0.01, 0.01, 0.01, 0.21, 0.18, 0.0, 0.07, 0.0], "other_optical_frequencies_cm-1": [34, 51, 54, 61, 65, 76, 76, 80, 86, 88, 95, 101, 108, 108, 112, 114, 120, 126, 126, 128, 132, 142, 151, 157, 158, 161, 164, 165, 167, 173, 176, 176, 179, 180, 200, 204, 208, 213, 217, 223, 230, 234, 236, 237, 333, 334, 349, 350, 353, 436, 436, 465, 476, 481, 496, 519, 886, 887], "highest_polar_longitudinal_frequency_cm-1": 918}, "structure": {"cell": {"a": 5.881, "b": 9.645, "c": 11.858}, "sites": [["Na", "4c", 0.2369, 0.25, 0.1314], ["Na", "8d", 0.2516, 0.0439, 0.8706], ["V", "4c", 0.1544, 0.25, 0.5467], ["O", "4c", 0.3731, 0.25, 0.9483], ["S", "4c", 0.25, 0.25, 0.3687], ["S", "8d", 0.2302, 0.5601, 0.1256]], "relaxed_in": "r²SCAN", "starting_structure": "a measured one from the Crystallography Open Database"}, "ground_state": {"method": "r²SCAN", "program": "dft", "energy_above_hull_meV_per_atom": 0, "magnetic_order": "none"}, "notes_on_the_results": {"notes": ["Of the 4.26 that the ions add to the mean permittivity, 0.86 comes from the vibration at 122 cm⁻¹ (kinetic energy 75% Na and 22% S), 0.58 from that at 120 cm⁻¹ (82% Na) and 0.51 from that at 160 cm⁻¹ (78% Na and 11% S). The lowest vibration that adds 0.1 or more is at 84 cm⁻¹ (53% S and 45% Na), and adds 0.21. The polar vibrations' mean frequency, weighted by what each adds and taken over inverse squares, is 138 cm⁻¹.", "The lowest optical vibration's kinetic energy is 45% S, 29% Na and 20% V, and the highest one's 75% O and 25% V.", "The structure's symmetry forbids piezoelectricity."]}, "run_times": {"this_property": ["r²SCAN DFPT Γ-point phonons, permittivity and Born charges with their ground state (32 atoms, 24 k-points, further k-points of its own for the field's response): 58 s on 16 vCPUs (AMD EPYC)."]}}